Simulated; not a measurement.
{"material": "amorphous SiO₂/largely crystalline HfO₂ with an oxide layer of 75% Tb and 25% Sc", "family": "dipole layers between amorphous silica and largely crystalline hafnia", "design": {"dopant": "Sc", "codopant": "Tb", "share": 75}, "added_cations_1e14_per_cm2": {"Sc": 1.81, "Tb": 5.44}, "method": "Learned potentials made this structure. NEP89 quenched the two films, and PET-MAD relaxed them, and then, with every mass set to 25 u, melted the middle of the stack at 5000 K, held it at 3200 K for 4.5 ps, cooled it to 1400 K in 9 ps and then to 100 K, and relaxed it. r²SCAN in our DFT code at 500 eV (PAW, Γ point, dipole correction) then relaxed it for up to 12 steps, towards 0.12 eV/Å. Atoms tagged 0 stayed where the potentials put them, and those tagged 2 moved as one body. The undoped stacks' and crystalline oxides' values were calculated beforehand in our DFT code, with the same PAW files. A threshold shift is the vacuum step of a blank, which is the same stack with a layer of HfO₂, less this stack's. The learned potential is poor for open 4f shells, so it melted Y in place of Tb, and only the DFT relaxation tells the two apart. There Tb is trivalent, with its 4f electrons held in the core, so their levels are left out of the gap.", "check_against_measurements": "This method missed its check: for six elements, differences between mean shifts were 0.32 V off, where 0.25 was allowed and predicting no change gives 0.44. That supports a large change's direction, and not its size. The other quantities are unchecked. Measured with Sc alone, in other stacks: −0.05 V for a whole film of its oxide, with fixed charge taken out (Adachi et al., ECS Transactions 11(4), 157, 2007). No measured shift was compared for Tb.", "limits": "There is no silicon channel, gate metal or fixed charge, and the layer was put at the interface by hand. The potentials have no explicit long-range electrostatics. PET-MAD's energies favour large dipoles more than r²SCAN's do, so it probably exaggerates differences between layers. The slab's free faces can set its gap. The melt's height is fixed by an assumed volume for each oxide, which the added thickness mostly repeats.", "note": "This is one small glass. Its step scatters from glass to glass by 0.6 to 1.2 V, depending on the layer, so only the mean of many is a prediction. A state's shares are as our DFT code divides it among the atoms, and another division would give other shares.", "caution": "Some of these results are doubtful; see the notes after them.", "zero_of_the_shifts": "The blank only adds HfO₂ to HfO₂, which should shift nothing, yet its vacuum step lies 0.26 ± 0.05 V from that of the stack with no layer, for an unknown cause. So the zero of these shifts is unsure by about that much, and those from the blank were mostly more negative than the measured ones. This layer's mean shift is negative from the blank and positive from the stack with no layer, so the calculation doesn't show which way it moves a threshold.", "threshold_shift_of_all_cells_V": {"mean": -0.254, "standard_error": 0.078, "cells": 127, "mean_from_the_stack_with_no_layer": 0.014}, "r2SCAN": {"vacuum_step_hafnia_less_silica_eV": -1.812, "slab_gap_eV": 4.262, "highest_filled_state_shares": {"Si": 0.0, "O": 0.95, "Hf": 0.02, "Sc": 0.0, "Tb": 0.03}, "lowest_empty_state_shares": {"Si": 0.0, "O": 0.4, "Hf": 0.6, "Sc": 0.0, "Tb": 0.0}, "threshold_shift_V": 0.439, "largest_force_left_eV_per_angstrom": 0.081, "dopants": {"Sc": {"effective_coordination_number": 5.05, "oxygen_bond_angstrom": 2.09, "share_of_its_oxygens_on_Si": 0.6, "share_of_its_oxygens_on_Hf": 0.5}, "Tb": {"effective_coordination_number": 4.91, "oxygen_bond_angstrom": 2.259, "share_of_its_oxygens_on_Si": 0.42, "share_of_its_oxygens_on_Hf": 0.58}}, "Si_O_Si_bridges": 39, "oxygens_on_one_Si": 19, "O_O_bonds": 0}, "structure_from_the_learned_potentials": {"cell_angstrom": [10.5, 10.5, 29.0], "elements": "Si Si Si O Si O Si O O O O Si Si Si Si O O Si O Si Si O O Si O Si O O Si O O Si O Si O Si Si O Si Si Si O O O O O O O O Si O O O O Si O O O O O O O O O O O O O O O O O O Hf Hf O O O O O O O O O Hf O O O O O O O O Hf O O O Hf O Hf O O Hf O Hf Hf Hf O O O Hf O O Hf Hf O O Hf O O Hf Hf O O O Hf Hf O O Hf Hf O Hf O O O O Hf Hf O O Hf O O O O O Sc Tb O O Sc Tb Tb Tb O O O O Tb O Tb O O", "tags": "10111100011101110101110110100110100001000111000001010100100100000101011121111211211122212221211122121122112222222211222211212111121121211212122111111111111111111111", "positions_angstrom": [[3.578, 5.648, 11.077], [4.583, 10.281, 6.149], [6.05, 6.912, 11.274], [0.33, 10.062, 14.112], [10.25, 1.083, 14.446], [8.237, 3.996, 10.213], [7.96, 3.932, 8.535], [3.571, 0.845, 5.391], [2.392, 4.998, 7.653], [3.066, 2.424, 11.244], [5.937, 6.912, 9.683], [0.11, 8.63, 14.841], [2.43, 1.911, 5.908], [2.474, 0.841, 11.198], [4.628, 2.813, 10.598], [3.072, 0.436, 9.759], [4.439, 0.126, 7.752], [10.061, 5.684, 13.969], [9.932, 1.533, 7.408], [8.125, 4.513, 11.795], [10.052, 10.416, 10.679], [6.55, 8.32, 11.908], [4.771, 2.489, 8.93], [5.54, 8.672, 18.735], [4.569, 6.686, 11.93], [3.667, 1.329, 8.554], [3.212, 6.372, 9.68], [2.744, 3.464, 5.48], [8.448, 7.494, 6.706], [0.126, 9.151, 9.847], [4.77, 8.618, 20.193], [3.612, 7.319, 6.436], [2.319, 5.2, 11.889], [7.721, 10.218, 5.968], [0.664, 5.128, 5.788], [2.115, 6.365, 8.485], [6.062, 6.389, 8.175], [9.038, 9.963, 11.896], [2.249, 4.91, 6.028], [8.604, 1.15, 8.261], [9.87, 1.815, 5.804], [9.519, 5.155, 12.486], [0.844, 0.827, 11.051], [9.04, 7.251, 10.594], [9.361, 3.34, 5.466], [0.924, 1.578, 5.339], [7.606, 2.42, 8.076], [9.434, 7.773, 7.984], [8.337, 8.736, 5.666], [10.065, 7.658, 9.446], [4.711, 6.505, 7.315], [5.723, 1.948, 11.361], [7.852, 10.403, 7.58], [7.568, 7.391, 14.12], [9.651, 4.77, 6.21], [9.295, 4.494, 7.783], [0.712, 6.535, 9.246], [6.132, 10.405, 5.622], [3.072, 6.178, 5.38], [4.639, 4.416, 10.757], [4.128, 8.732, 5.85], [7.008, 7.414, 7.4], [8.808, 6.131, 5.876], [6.715, 4.896, 8.164], [2.352, 7.602, 7.446], [0.02, 2.136, 13.299], [8.712, 0.802, 5.224], [2.98, 0.083, 12.488], [2.51, 1.845, 7.535], [9.009, 0.859, 9.8], [7.089, 5.776, 11.819], [8.928, 5.373, 15.114], [8.653, 1.674, 23.702], [3.044, 6.92, 19.654], [8.458, 0.05, 19.654], [0.913, 5.014, 14.444], [0.378, 1.504, 15.901], [8.623, 3.425, 21.748], [7.688, 3.356, 12.878], [6.695, 9.974, 18.693], [0.968, 8.66, 23.776], [4.532, 5.298, 20.028], [4.905, 3.586, 18.096], [6.758, 7.45, 18.904], [4.777, 5.162, 22.232], [8.656, 8.666, 23.712], [8.62, 10.413, 21.756], [10.206, 7.386, 13.754], [5.897, 3.415, 21.936], [3.407, 1.666, 23.714], [8.626, 6.924, 21.746], [4.52, 7.403, 18.033], [0.653, 6.918, 21.946], [8.675, 3.361, 19.629], [1.948, 1.778, 19.41], [2.054, 6.923, 17.846], [3.408, 8.657, 23.702], [7.367, 6.915, 23.328], [7.284, 1.894, 19.417], [10.033, 5.17, 22.233], [9.908, 3.268, 18.04], [2.299, 3.681, 17.548], [7.361, 3.42, 23.328], [3.374, 6.896, 21.754], [8.607, 6.839, 19.579], [2.97, 10.471, 19.611], [10.033, 8.665, 22.245], [3.367, 10.419, 21.757], [3.368, 3.406, 21.748], [3.406, 5.153, 23.708], [10.034, 1.668, 22.24], [0.966, 1.668, 23.77], [0.964, 5.168, 23.766], [7.364, 10.417, 23.336], [5.805, 5.523, 18.383], [4.471, 1.6, 19.936], [0.645, 3.418, 21.95], [2.118, 10.413, 23.346], [6.218, 8.663, 23.76], [0.646, 10.415, 21.962], [3.753, 3.271, 16.113], [3.207, 3.472, 19.474], [6.212, 5.166, 23.757], [9.799, 1.586, 20.108], [8.654, 5.174, 23.699], [8.021, 7.102, 16.068], [0.472, 1.444, 17.863], [9.318, 8.698, 20.022], [6.766, 5.574, 16.641], [2.116, 6.91, 23.339], [2.763, 8.651, 16.942], [5.318, 3.903, 15.154], [4.776, 1.667, 22.238], [2.173, 8.688, 19.898], [6.214, 1.673, 23.761], [4.273, 1.459, 16.562], [2.022, 5.11, 19.753], [4.784, 8.661, 22.235], [5.646, 1.358, 18.146], [5.892, 10.416, 21.952], [4.397, 9.904, 18.146], [2.117, 3.414, 23.337], [5.899, 6.912, 21.937], [9.821, 5.202, 20.064], [3.903, 9.072, 15.342], [9.317, 0.261, 17.857], [1.823, 10.286, 17.763], [7.946, 10.409, 16.243], [1.633, 3.547, 13.012], [8.597, 0.96, 14.59], [9.314, 8.788, 15.807], [8.535, 7.948, 12.328], [7.347, 3.623, 15.293], [3.873, 0.574, 14.365], [7.362, 1.121, 12.484], [7.374, 4.951, 19.403], [5.965, 0.083, 13.826], [6.993, 1.708, 16.682], [1.394, 8.172, 15.626], [0.652, 5.228, 17.973], [2.91, 2.58, 14.471], [5.704, 8.461, 14.139], [6.741, 8.719, 16.218], [9.319, 6.642, 17.735]]}, "structure_after_r2SCAN": {"cell_angstrom": [10.5, 10.5, 29.0], "elements": "Si Si Si O Si O Si O O O O Si Si Si Si O O Si O Si Si O O Si O Si O O Si O O Si O Si O Si Si O Si Si Si O O O O O O O O Si O O O O Si O O O O O O O O O O O O O O O O O O Hf Hf O O O O O O O O O Hf O O O O O O O O Hf O O O Hf O Hf O O Hf O Hf Hf Hf O O O Hf O O Hf Hf O O Hf O O Hf Hf O O O Hf Hf O O Hf Hf O Hf O O O O Hf Hf O O Hf O O O O O Sc Tb O O Sc Tb Tb Tb O O O O Tb O Tb O O", "tags": "10111100011101110101110110100110100001000111000001010100100100000101011121111211211122212221211122121122112222222211222211212111121121211212122111111111111111111111", "positions_angstrom": [[3.567, 5.734, 11.066], [4.583, 10.281, 6.149], [6.022, 6.998, 11.215], [0.242, 10.296, 13.888], [10.144, 1.31, 14.17], [8.248, 4.022, 10.192], [7.96, 3.932, 8.535], [3.571, 0.845, 5.391], [2.392, 4.998, 7.653], [2.953, 2.481, 11.134], [5.872, 6.928, 9.649], [-0.064, 8.875, 14.59], [2.43, 1.911, 5.908], [2.454, 0.86, 11.141], [4.546, 2.861, 10.587], [3.076, 0.42, 9.734], [4.439, 0.126, 7.752], [10.027, 5.865, 13.865], [9.932, 1.533, 7.408], [8.133, 4.632, 11.721], [10.05, 10.418, 10.644], [6.473, 8.461, 11.719], [4.771, 2.489, 8.93], [5.443, 8.955, 18.27], [4.574, 6.753, 11.931], [3.667, 1.329, 8.554], [3.225, 6.434, 9.659], [2.744, 3.464, 5.48], [8.448, 7.494, 6.706], [0.12, 9.155, 9.816], [4.702, 8.918, 19.768], [3.612, 7.319, 6.436], [2.273, 5.394, 11.866], [7.721, 10.218, 5.968], [0.664, 5.128, 5.788], [2.115, 6.365, 8.485], [6.062, 6.389, 8.175], [9.016, 9.985, 11.838], [2.249, 4.91, 6.028], [8.604, 1.15, 8.261], [9.87, 1.815, 5.804], [9.563, 5.2, 12.399], [0.838, 0.814, 11.004], [9.029, 7.249, 10.556], [9.361, 3.34, 5.466], [0.924, 1.578, 5.339], [7.606, 2.42, 8.076], [9.434, 7.773, 7.984], [8.337, 8.736, 5.666], [10.073, 7.653, 9.432], [4.711, 6.505, 7.315], [5.563, 2.002, 11.465], [7.852, 10.403, 7.58], [7.365, 7.499, 13.921], [9.651, 4.77, 6.21], [9.295, 4.494, 7.783], [0.714, 6.523, 9.25], [6.132, 10.405, 5.622], [3.072, 6.178, 5.38], [4.576, 4.463, 10.756], [4.128, 8.732, 5.85], [7.008, 7.414, 7.4], [8.808, 6.131, 5.876], [6.715, 4.896, 8.164], [2.352, 7.602, 7.446], [-0.257, 2.258, 12.896], [8.712, 0.802, 5.224], [3.028, 0.097, 12.395], [2.51, 1.845, 7.535], [8.992, 0.89, 9.806], [7.114, 5.907, 11.746], [8.864, 5.6, 14.963], [8.507, 1.979, 23.288], [2.923, 7.17, 19.241], [8.353, 0.362, 19.204], [0.865, 5.181, 14.387], [0.343, 1.888, 15.514], [8.477, 3.73, 21.333], [7.608, 3.516, 12.78], [6.588, 10.279, 18.261], [0.823, 8.965, 23.361], [4.386, 5.593, 19.664], [4.664, 3.933, 17.714], [6.662, 7.728, 18.482], [4.632, 5.467, 21.817], [8.511, 8.971, 23.297], [8.474, 10.718, 21.341], [10.11, 7.55, 13.555], [5.752, 3.72, 21.521], [3.262, 1.971, 23.3], [8.48, 7.229, 21.332], [4.409, 7.67, 17.644], [0.507, 7.223, 21.532], [8.519, 3.673, 19.226], [1.783, 2.054, 19.133], [2.005, 7.117, 17.426], [3.263, 8.962, 23.288], [7.221, 7.22, 22.914], [7.138, 2.204, 18.997], [9.887, 5.475, 21.819], [9.678, 3.575, 17.606], [2.01, 3.785, 17.208], [7.216, 3.725, 22.914], [3.228, 7.2, 21.34], [8.479, 7.138, 19.205], [2.837, 10.779, 19.216], [9.887, 8.97, 21.83], [3.222, 10.724, 21.343], [3.223, 3.711, 21.334], [3.261, 5.458, 23.294], [9.888, 1.972, 21.826], [0.821, 1.973, 23.356], [0.818, 5.473, 23.352], [7.219, 10.722, 22.922], [5.639, 5.804, 18.033], [4.325, 1.897, 19.551], [0.5, 3.722, 21.535], [1.972, 10.718, 22.931], [6.072, 8.968, 23.345], [0.501, 10.72, 21.548], [3.509, 3.566, 15.747], [3.01, 3.742, 19.101], [6.066, 5.471, 23.343], [9.656, 1.905, 19.692], [8.508, 5.479, 23.284], [7.826, 7.32, 15.843], [0.361, 1.806, 17.48], [9.192, 9.009, 19.616], [6.593, 5.751, 16.299], [1.971, 7.214, 22.924], [2.606, 8.955, 16.631], [5.128, 4.074, 14.803], [4.631, 1.972, 21.823], [2.078, 8.961, 19.385], [6.069, 1.978, 23.346], [4.055, 1.784, 16.276], [1.867, 5.385, 19.332], [4.639, 8.966, 21.821], [5.482, 1.634, 17.79], [5.747, 10.721, 21.537], [4.278, 10.198, 17.749], [1.971, 3.718, 22.922], [5.753, 7.217, 21.523], [9.687, 5.494, 19.654], [3.734, 9.401, 15.051], [9.186, 0.602, 17.409], [1.687, 10.642, 17.397], [7.647, 10.616, 15.856], [1.387, 3.702, 12.764], [8.519, 1.2, 14.39], [9.052, 9.039, 15.419], [8.424, 8.045, 12.213], [7.19, 3.855, 15.04], [4.027, 0.913, 14.102], [7.454, 1.263, 12.328], [7.222, 5.26, 19.039], [6.138, 0.16, 13.766], [6.765, 1.948, 16.281], [1.173, 8.403, 15.425], [0.494, 5.499, 17.498], [2.756, 2.763, 14.124], [5.479, 8.576, 13.876], [6.465, 8.856, 16.023], [9.214, 6.963, 17.38]]}, "notes_on_the_results": {"known_limit": "Where our DFT code holds a lanthanide's 4f shell in the core, it uses pslibrary's PAW files with an added f projector. That projector was set by agreement with VASP, so a repeat in VASP isn't wholly independent. "}, "run_times": ["melt and quench of 2 cells with the learned potential PET-MAD, 64 runs (164 atoms): 1,965 to 4,419 s each on 4 vCPUs (AMD EPYC, Intel Xeon).", "r²SCAN relaxation in our DFT code, 128 runs (164 atoms): 109 to 863 s each on 16 vCPUs (AMD EPYC, Intel Xeon).", "HSE06 single point in our DFT code, 4 runs (164 atoms): 542 to 845 s each on 16 vCPUs (AMD EPYC, Intel Xeon)."]}